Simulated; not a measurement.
{"formula": "C2O3F6", "space_group": "P-1", "property": "Bader charges", "method": {"name": "r²SCAN+rVV10, with Bader's analysis of the density", "program": "our DFT code", "known_error": "In our tests on over 100 crystals, our DFT code's and VASP's mean charges of an element differed by 0.01 e in the median, and by about 0.3 e at most, in perchlorates, where our DFT code's match a calculation with all the electrons."}, "notes": ["Sites are numbered by element in the order of the structure's list, and are given only where an element's atoms differ by 0.05 e or more.", "A Bader charge is not an oxidation state: in a salt it's usually smaller, and in an alloy it also counts how the atoms share the space.", "Our own script averages the atoms' charges, and gives any maximum of the density on a bond between two like atoms of a non-metal or metalloid to those atoms.", "The remaining notes are on the crystal's structure and ground state.", "In a crystal of molecules, the gap in r²SCAN+rVV10 was typically 35 to 45% narrower than by G₀W₀ in our tests."], "values": {"mean_charges_e": {"C": 2.51, "O": -0.35, "F": -0.66}, "charges_of_unlike_sites_e": {"O1": -0.53, "O2": 0.01, "O3": -0.53}, "mean_basin_volumes_Å3": {"C": 1.9, "O": 12.1, "F": 14.5}}, "structure": {"cell": {"a": 4.661, "b": 7.259, "c": 7.699, "alpha": 79.25, "beta": 85.58, "gamma": 83.98}, "sites": [["C", "2i", 0.0584, 0.2631, 0.3589], ["C", "2i", 0.3585, 0.2305, 0.8415], ["O", "2i", 0.0517, 0.4172, 0.2211], ["O", "2i", 0.2413, 0.5434, 0.8273], ["O", "2i", 0.375, 0.4041, 0.7306], ["F", "2i", 0.0405, 0.885, 0.6871], ["F", "2i", 0.0872, 0.1928, 0.8867], ["F", "2i", 0.095, 0.6986, 0.4973], ["F", "2i", 0.3343, 0.2251, 0.3927], ["F", "2i", 0.4887, 0.1072, 0.7482], ["F", "2i", 0.494, 0.2205, 0.9892]], "relaxed_in": "r²SCAN+rVV10", "starting_structure": "a measured one from the Crystallography Open Database"}, "ground_state": {"method": "r²SCAN+rVV10", "program": "our DFT code", "energy_above_hull_meV_per_atom": 185, "magnetic_order": "none"}, "notes_on_the_results": {"notes": ["The remaining notes are on the crystal's structure and ground state.", "Its volume ends 9% smaller than in the measured structure from which it began. The calculation leaves out thermal and zero-point expansion."]}, "run_times": {"this_property": ["Our DFT code, r²SCAN+rVV10 single point with Bader charges (22 atoms, 160 k-points): 26 s on 16 vCPUs (Intel Xeon)."]}}